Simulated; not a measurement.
{"formula": "Ce2CmO6", "space_group": "P-3m1", "property": "optical response and colour of a metal", "method": {"name": "r²SCAN", "program": "dft", "known_error": "In our tests on 21 metals, its reflectance near 633 nm missed the measured one by 4 percentage points in the median, but by 19 to 28 in copper, TiN and AuAl₂, and in an earlier test by 38 in VN."}, "notes": ["The spectrum is that of independent particles, without local fields or spin–orbit coupling. The free electrons' damping isn't calculated, but taken as 0.1 eV. The transitions between bands are smeared by 0.1 eV, and their lifetimes, which would smooth peaks and dips, are left out.", "A reflectance is a flat surface's at normal incidence, and the colour is that of its mirror reflection in daylight. They and ε are means over polarisations. The film is free-standing and has that mean ε, and the sunlight is AM1.5G. The sphere is far smaller than the wavelength, and a value for a range is a mean over photon energy.", "These are the figures of the magnetic order that is given, and can change much with that order. The plasma energy and colour can be far off if the moments are false. Correlation, which makes the electrons of a narrow f band heavier, is left out, so the real plasma energies are probably lower. r²SCAN misplaces the f levels of Ce and Cm, so the transitions from or to them are unreliable.", "The remaining notes are on the crystal's structure and ground state.", "Nearly all the compounds of Cm from which the hull is built are copies of like elements' compounds, so a missing competing phase is likelier than usual.", "r²SCAN leaves the 4f electron of trivalent Ce at the Fermi level, which can make an insulator a metal. A partly filled 4f shell has several states in r²SCAN, and a calculation can end in one that is up to 0.1 eV per atom above the lowest.", "Without a U, r²SCAN can turn an insulating oxide or halide with moments into a metal.", "r²SCAN can choose the wrong magnetic order in a metal."], "caution": "Some of these results are doubtful; see the notes after them.", "values": {"unscreened_plasma_energy_of_free_electrons_eV": null, "polarisation_of_plasmon_and_onset": "none, as they are those of the mean ε", "lowest_plasmon_eV": null, "interband_onset_eV": 0.31, "reflectance_percent": {"450 nm": 31, "550 nm": 27, "633 nm": 26, "650 nm": 26}, "permittivity_at_633_nm": {"ε1": 9.2, "ε2": 2.5}, "interband_ε2": {"0.5 eV": 0.9, "0.75 eV": 0.35, "1 eV": 0.51, "1.25 eV": 0.82, "1.5 eV": 1.1, "2 eV": 2.7, "3 eV": 7.0, "5 eV": 3.4}, "colour_CIELAB": {"L*": 59, "a*": 3, "b*": -4, "C*": 5}, "sunlight_absorbed_by_an_opaque_piece_percent": 76, "daylight_through_a_10_nm_film_percent": 60, "width_of_hyperbolic_range_eV": 0.13, "absorption_of_a_small_sphere_in_water_um2_per_um3": {"400 to 700 nm": 8.4, "700 to 1350 nm": 1.2}, "mean_interband_ε2_from_800_to_2500_nm": 0.66}, "structure": {"cell": {"a": 3.835, "c": 9.417}, "sites": [["Ce", "2d", "1/3", "2/3", 0.3329], ["Cm", "1a", 0, 0, 0], ["O", "2c", 0, 0, 0.2493], ["O", "2d", "1/3", "2/3", 0.0812], ["O", "2d", "1/3", "2/3", 0.5834]], "relaxed_in": "r²SCAN", "starting_structure": "a guess, made by putting other elements into another crystal's structure, with its cell estimated from like compounds, by learned potentials and a fit to DFT's volumes"}, "ground_state": {"method": "r²SCAN", "program": "dft", "energy_above_hull_meV_per_atom": 6, "magnetic_order": "ferromagnetic", "kind_of_order_is_decided_in_this_method": false}, "notes_on_the_results": {"notes": ["In this method it is a semimetal, whose few free carriers depend on how the Fermi level is smeared. Their plasma energy comes out about 1.2 eV (1.5 across c and 0.1 along c), which is too rough to count as a value, and the plasmon gets none either.", "Up to 8 eV, the mean ε₂ of the transitions between bands has a local peak of 7.6 at 2.9 eV. It first reaches 1 at 0.31 eV.", "At 633 nm, depending on the polarisation, it reflects 25% across c and 29% along c, a contrast of 4 points.", "The absorption of a small sphere of it in water has no strong, clear peak between 0.5 and 5 eV, but rises to 35 μm² per μm³ by 5 eV. The sphere's plasmon needs ε₁ near −3.5 and a small ε₂.", "From 0.3 eV, the lowest energy that is looked at, to 0.43 eV the crystal is hyperbolic: ε₁ is negative for one polarisation and positive for another, and in both larger in size than ε₂. The loss matters least at 0.30 eV, where ε is −15 + 8.6i across c and 7.6 + 0.19i along c. Its upper end is set by the negative ε₁, and just beyond it ε is −3.8 + 4.0i across c.", "The remaining notes are on the crystal's structure and ground state.", "The magnetic order is undecided, since the lowest states are too close to rank with confidence."]}, "run_times": {"this_property": ["r²SCAN single point with independent-particle optics (9 atoms, 1,152 k-points, 74 empty bands, k·p interpolation between the k-points, spin-polarised): 20 min on 16 vCPUs (Intel Xeon)."]}}